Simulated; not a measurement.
{"formula": "YMgCu10", "space_group": "Pmmm", "property": "orbital make-up of the electronic states", "method": {"name": "r²SCAN, with Löwdin's projections of the states", "program": "our DFT code", "known_error": "In our tests on 61 crystals, our DFT code and VASP agreed within 0.05 eV on a centre and 1 point on a share nine times in ten, but another choice of orbitals often changes a share by 10 to 60% of itself, and typically moves a centre by 0.1 eV, or by 0.3 for an early metal's d and 0.7 for a metal's p."}, "notes": ["Our DFT code projects the states on free atoms' orbitals, made orthogonal by Löwdin's method, and our own script averages over energy, so counts and shares are approximate.", "A shell's centre is the mean energy of the middle 80% of its filled states, over all its element's atoms, and its marks are the means around their 10% and 90% points. Its count includes its share of the bonds, so a formally empty shell has one too.", "Energies are from the Fermi level, and states are counted down to −12 eV, or −17 for Y 4d. A shell may have gaps between its marks, so its centre is a mean and needn't be a level. Weight in a distant band can pull a mark far out, and the centre too.", "Densities of states are of both spins, and are converged to about 5%, except beside narrow peaks and in dips. Those at the Fermi level are averaged over about 0.1 eV, so beside a steep edge they take in its tail.", "The d shell of Y is wide enough to take in part of the neighbours' states, so its weight in the filled states and at the Fermi level can be too high."], "caution": "Some of these results are doubtful; see the notes after them.", "values": {"filled_shells": {"Y 4d": {"electrons_per_atom": 2.3, "centre_eV": -2.96, "lower_mark_eV": -5.7, "upper_mark_eV": -0.3}, "Cu 3d": {"electrons_per_atom": 9.8, "centre_eV": -3.22, "lower_mark_eV": -4.5, "upper_mark_eV": -2.1}}, "states_at_the_fermi_level_per_eV_per_atom": 0.38, "mean_states_per_eV_per_atom_in_ranges_from_the_fermi_level": {"−1.5 to 0 eV": 0.34, "−0.3 to 0 eV": 0.34, "0 to 0.3 eV": 0.42, "0 to 1.5 eV": 0.42}, "shares_at_the_fermi_level_percent": {"Cu 3d": 23, "Y 4d": 19, "the rest": 58}, "states_at_the_fermi_level_per_eV_per_atom_of_its_element": {"Y 4d": 0.86, "Cu 3d": 0.11}}, "structure": {"cell": {"a": 4.041, "b": 4.912, "c": 8.493}, "sites": [["Y", "1a", 0, 0, 0], ["Mg", "1g", 0, 0.5, 0.5], ["Cu", "1d", 0.5, 0, 0.5], ["Cu", "1f", 0.5, 0.5, 0], ["Cu", "2q", 0, 0, 0.3424], ["Cu", "2r", 0, 0.5, 0.1786], ["Cu", "4v", 0.5, 0.2489, 0.2516]], "relaxed_in": "r²SCAN", "starting_structure": "a calculated one from the Alexandria database"}, "ground_state": {"method": "r²SCAN", "program": "our DFT code", "energy_above_hull_meV_per_atom": 31, "magnetic_order": "none"}, "notes_on_the_results": {"notes": ["Within 1.5 eV of the Fermi level the density of states, per eV and atom and averaged over about 0.1 eV, is highest (0.46) at +0.80 eV. Within 1.5 eV of the Fermi level it is lowest (0.30) at −0.95 eV.", "The rest of the states lies in shells that aren't named, such as most elements' outer s, or in no orbital, as between the atoms. At the Fermi level it is so large that the named shells are a poor description. Most metals' empty p shells aren't projected on, so their neighbours' counts and shares take in part of that weight."]}, "run_times": {"this_property": ["Our DFT code, r²SCAN single point with density of states (12 atoms, 315 k-points, 1,792-point k-mesh for the density of states): 50 s on 16 vCPUs (AMD EPYC)."]}}